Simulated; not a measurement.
{"formula": "PbO", "space_group": "Pbcm", "property": "point defect", "of": {"defect": "O vacancy"}, "method": {"name": "DD-RSH-CAM supercell at one k-point, with the atoms held where r²SCAN+rVV10 left them after a search in PBEsol, and corrected for its size", "program": "VASP 6.6.1, with our DFT code for the band gap and the permittivities, and pydefect 0.10.1 for the correction", "known_error": "Seven anion vacancies' levels were 0.2 eV from measured ones on average."}, "notes": ["Charges from +2 to −2 were calculated, in a supercell of 64 atoms whose images lie 11.1 Å apart. There, at one mean-value k-point, away from Γ, VASP relaxed 13 defect structures with PBEsol, and then, with r²SCAN+rVV10, the best at each charge that the defect held. A relaxation stops, often at its first step in the second functional, once it is predicted to gain under 4 meV more in the first or 8 meV in the second, and that gain is counted. One that runs out of steps may have up to 50 meV left. The size correction (after Kumagai and Oba) uses a static permittivity of 9 to over 200 by axis.", "In our tests on nine oxides of Zn, Cd or main-group metals, DD-RSH-CAM's gap was always wider than the measured one, by 0.7 eV on average. So this gap may be too wide, and levels may lie nearer one edge or both than is given.", "The remaining notes are on the crystal's structure and ground state.", "The gap in r²SCAN+rVV10 is typically 20 to 30% too narrow, by our tests.", "With spin–orbit coupling a gap in r²SCAN+rVV10 is usually too narrow, so it needn't be nearer the real one than the gap without."], "values": {"host_band_gap_eV": 3.38, "stable_charges": [2, 0], "further_charges_may_be_stable": true, "transition_levels": [{"charges": "+2/0", "above_valence_band_eV": 2.32, "below_conduction_band_eV": 1.06}]}, "structure": {"cell": {"a": 5.93, "b": 5.509, "c": 4.706}, "sites": [["Pb", "4d", 0.2298, 0.0109, 0.25], ["O", "4d", 0.1329, 0.407, 0.25]], "relaxed_in": "r²SCAN+rVV10", "starting_structure": "a measured one from the Crystallography Open Database"}, "ground_state": {"method": "r²SCAN+rVV10", "program": "our DFT code", "energy_above_hull_meV_per_atom": 0, "magnetic_order": "none"}, "notes_on_the_results": {"notes": ["VASP then ran DD-RSH-CAM on five of the defect's structures and on the perfect cell, with the atoms held. Those are the states that were stable in r²SCAN or might become so, and the hybrid hasn't tested any other charge. The valence-band top is the perfect cell's highest level, moved by r²SCAN's step from its k-point to the true top, and the gap of 3.4 eV is DD-RSH-CAM's by our DFT code. These values leave out spin–orbit coupling, which narrows the ground state's gap by 0.12 eV. DD-RSH-CAM's share of exact exchange falls from 100% at short range to 16% at long range, which is the inverse of the crystal's electronic permittivity, and is half way between at 0.4 Å.", "As the Fermi level rises through the gap, the defect's charge goes from +2 to 0. (+2/0) lies 2.32 eV above the valence-band top and 1.06 eV below the conduction-band bottom. It takes more than one electron at once, but there the charge +1 lies 0.05 eV higher, so near that a negative U isn't shown. No negative state was found to be stable in the gap (though the crossing (0/−2) lies only 0.15 eV inside the conduction band).", "Counting from the valence-band top, the study from r²SCAN+rVV10's energies, in HSE06's gap of 3.0 eV, has (+2/0) at 1.91 eV. That puts (+2/0) 1.05 eV below HSE06's conduction-band bottom.", "At a charge of +2, its 4 nearest Pb (at first 2.23 to 2.46 Å away) move by 0.1 to 0.4 Å outwards. At a charge of 0, its 4 nearest Pb (at first 2.23 to 2.46 Å away) move by up to 0.1 Å outwards and 0.3 Å inwards."]}, "run_times": {"this_property": ["Our DFT code, r²SCAN DFPT permittivity and Born charges with their ground state (8 atoms, 96 k-points, further k-points of its own for the field's response): 9 s on 16 vCPUs (AMD EPYC).", "Our DFT code, RPA@r²SCAN dielectric matrix at one q-point with its ground state (8 atoms, 4 k-points, 641 empty bands, 150 eV screening cutoff): 7 s on 16 vCPUs (AMD EPYC).", "Our DFT code, DD-RSH-CAM single point (8 atoms, 64 k-points): 26 s on 16 vCPUs (AMD EPYC).", "Our DFT code, DD-RSH-CAM's screened stand-in single point with band energies (8 atoms, 64 k-points, bands at 5 k-points): 58 s on 16 vCPUs (AMD EPYC).", "Our DFT code, r²SCAN single point, 2 runs (8 atoms): 4 s (240 k-points) and 5 s (72 k-points) on 4 vCPUs (AMD EPYC 9R45).", "Our DFT code, r²SCAN single point with band energies, 5 runs (8 atoms): from 4 s (72 k-points, bands at 15 k-points) to 12 s (72 k-points, bands at 49 k-points) on 4 vCPUs, summing to 36 s.", "Our DFT code, HSE06 single point with band energies (8 atoms, 64 k-points, bands at 5 k-points): 53 s on 16 vCPUs (AMD EPYC).", "Our DFT code, r²SCAN DFPT Γ-point phonons, permittivity and Born charges with their ground state (8 atoms, 96 k-points, further k-points of its own for the field's response): 20 s on 16 vCPUs (AMD EPYC).", "Our DFT code, r²SCAN DFPT Γ-point phonons with their ground state (8 atoms, 384 k-points): 33 s on 16 vCPUs (AMD EPYC).", "pydefect, finite-size charge corrections, 18 runs: 2 to 5 s each on 4 vCPUs (AMD EPYC), summing to 61 s.", "Its runs, timed or not, include those on the perfect crystal, and the semilocal search for the defect's structures."]}}